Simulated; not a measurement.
{"title": "First ligand exchange, on α-cristobalite SiO₂(101) with 4.9 single silanols per nm²: Ge(OEt)₄ binds at O–H and loses OEt as EtOH", "sort": "first ligand exchange", "process": "Steps of this sort occur in a precursor's half-cycle of atomic layer deposition. These molecules and this surface are one of many combinations that were calculated for comparison, and need not be a working process.", "equation": "O–H* + Ge(OEt)₄ → O–Ge(OEt)₃* + EtOH", "notation": "A star marks what is bound to the surface. OEt is ethoxo.", "surface": "α-cristobalite SiO₂(101) with 4.9 single silanols per nm²", "molecules": ["Ge(OEt)₄, tetraethoxygermane", "EtOH, ethanol"], "series": [{"series": "on several surfaces: Ge(OEt)₄ binds at X–H and loses OEt as EtOH", "what_changes": "the surface", "here": "α-cristobalite SiO₂(101) with 4.9 single silanols per nm²"}, {"series": "on α-cristobalite SiO₂(101) with 4.9 single silanols per nm²: M(OEt)₄ binds at O–H and loses OEt as EtOH", "what_changes": "the central atom M", "here": "Ge"}, {"series": "on α-cristobalite SiO₂(101) with 4.9 single silanols per nm²: GeL₄ binds at O–H and loses L as HL", "what_changes": "the ligand L", "here": "OEt"}], "method": {"slab": "The slab was cut from the bulk crystal, with two sheets of tetrahedra. Its lowest layers are held at the bulk's places, and their cut bonds are capped with H. Its top was annealed with the learned potential PET-MAD-S 1.6, and r²SCAN+rVV10 then chose among several forms. The cell has r²SCAN+rVV10's own lattice constants. For this record DFT relaxed all but the 40 held atoms of the slab's 112 (Si₃₂H₁₆O₆₄), in a periodic cell of 12.86 by 12.86 Å at 99° (1.63 nm²) that is 27.5 Å high. Any DFT that went into making the slab beforehand, as for its lattice constants, was done in our DFT code, another plane-wave PAW code.", "dft": "Plane-wave PAW DFT in VASP 6.6.1, with a cutoff of 500 eV, the Γ point alone, Gaussian smearing of 0.01 eV and a dipole correction. Each gas is one molecule in a box, at the same cutoff. The PAW datasets are VASP's C_GW_new, Ge_d, H_GW, O_GW_new and Si, whose projectors are applied in real space on slabs. Structures were converged on r²SCAN+rVV10's own forces, to 0.03 eV/Å unless a doubt says otherwise, by our optimiser, in which a learned potential only chooses the next point. Each energy is then a single point from a fresh start, with its total moment held at a whole number. Where a closed shell on a slab had orbitals that polarise easily, or a narrow gap, a start with opposed moments was tried too, and a triplet if that won, if the gap was narrow or, in r²SCAN+rVV10, if one atom had filled and empty levels close together. A molecule with a small gap was tried at other total moments. Other methods began from r²SCAN+rVV10's moments, and on a slab kept an open shell's total. The lowest state is given, and that search can miss a lower one. The values in HSE06-D3(BJ), rev-vdW-DF2 and RPBE are such single points on r²SCAN+rVV10's structures, and not those methods' own minima or saddles. RPBE has no dispersion term, so can put a state that dispersion binds, as it does a large adsorbed molecule, far too high. Short launches in RPBE start each run, seed its spins, and print the charges of r²SCAN+rVV10's orbitals, which they then hold still. Their energies and forces, of which VASP can warn, aren't used.", "search": "Paths were searched with the potential PET-MAD (PET-MAD-S 1.6, learned from r²SCAN without spin), with D3(BJ) added. From 8 choices of reacting atoms it relaxed 224 poses with the bonds half made, tried to climb from 32 of them to saddles, and drove the bonds from 20 other starts, and found 50 paths, repeats included. The choices were of these sorts: at an OH bonded to one Si, with that group's own hydrogen; at an OH bonded to one Si, whose proton is passed on by an OH bonded to one Si. A second learned potential made 192 further searches for saddles and relaxed 200 poses of the adsorbed gas. The path that is given began as the second potential's proposal. 10 of the lowest paths were then tried in DFT. The record gives one that runs downhill from the gas if there is one, and otherwise the lowest, preferring those without side reactions. Each saddle has a negative curvature in DFT, and was followed down on both sides. A lower path, or another reaction altogether, may exist. Any barrier between the gas and the path's start wasn't searched for in DFT.", "clusters": "A value “on a cluster” is the slab's in HSE06-D3(BJ), plus the named method's less HSE06-D3(BJ)'s on C8H24GeO5Si, which is cut from each structure around the reacting atoms, with H on its 3 cut bonds. A gas is its own cluster. Those runs are PySCF's, all-electron and scalar-relativistic (X2C), with density fitting and no counterpoise correction. The functionals are in x2c-TZVPPall with added diffuse functions, and the VV10 and rVV10 terms are evaluated on densities that were converged without them. Whatever the cluster leaves out, such as most of a molecule's binding by dispersion, stays the hybrid's. As a test of the cut, the change from r²SCAN+rVV10 to HSE06-D3(BJ) in the barrier differs by 0.03 eV between cluster and slab, or 4% of that value. In six other cases, ωB97M-V's values on a cluster lay a mean 0.07 eV (6%) from its values on the whole slab in our DFT code, mostly binding more, and 0.19 eV (25%) for one adsorption.", "zero_point_terms": "They are harmonic, from the vibrations of 11 atoms at and around the reacting bonds, with all the others held. Each is for r²SCAN+rVV10's own states, and needn't suit a method whose value is between others. None is given for a value whose free molecule isn't wholly among those atoms. DFT's are from central differences of 0.03 Å, which soften the turning of an X–H, so that a free H₂'s or HF's reads up to about 200i cm⁻¹. "}, "known_errors": ["This sort of step missed our check against measurements. Against 4 measured apparent activation energies, of silanes with silica's OH and of water with Al–CH₃, with zero-point terms added, r²SCAN+rVV10 was off by 0.27 eV on average (31% of their mean size), and too low in 2. On the same structures the error was 0.26 eV (30%) in HSE06-D3(BJ), 0.28 eV (33%) in rev-vdW-DF2, 0.48 eV (56%) in RPBE. Of 5 differences over 0.3 eV between those cases, r²SCAN+rVV10 had the right sign in 3, and was off by 0.45 eV (55%) on average. One reference was measured in supercritical CO₂, and one is our slope through two measured rates. No barrier of a metal precursor, or on a nitride, was checked. As a rough test of energies, one molecule's ligand exchanges in r²SCAN+rVV10 released this share of a whole cycle's measured heat, which includes the film's condensation: 72% for Al₂O₃. These checks, and any counts of repeated searches, are from calculations in our DFT code, another code. On our DFT code's structures for 81 cases, VASP's barriers and energies differed from that code's by a mean 0.016 eV in r²SCAN+rVV10 (1.4% of their mean size), by 0.009 eV or less in HSE06-D3(BJ) and RPBE (under 1%), and by 0.031 eV in rev-vdW-DF2 (3%). In the 38 quickest of 64 cases that were repeated whole, r²SCAN+rVV10's values differed by a median 0.013 eV (1%). But three of those searches ended with another path or site, and had values up to fourfold, or 1.5 eV, apart.", "In 97 random steps of this kind, searched with one potential, a second search with twice the tries found a path more than 0.1 eV lower, or one with no barrier, in 16, where barriers averaged 0.9 eV. Three slower ones hadn't ended, and neither search can find a mechanism that wasn't among its routes.", "In our DFT code, a finer k-mesh moved barriers and reaction energies by under 0.01 eV on average (under 1%), and by 0.17 eV at most.", "Energies are electronic ones, extrapolated to no smearing, with no zero-point, thermal or entropy terms and no spin–orbit coupling. They hold for this slab and coverage, and the slab's size wasn't varied for this case."], "reacting_bonds": {"site_and_mechanism": "at an OH bonded to one Si, with that group's own hydrogen", "bonds_to_form": ["H109–O116", "Ge113–O105"], "bonds_to_break": ["O105–H109", "Ge113–O116"]}, "outcome": "One saddle was found on the path. After that the atoms had to be dragged into the product's bonding, and fell out of it when they were let go, so the path's end is no minimum.", "values": [{"quantity": "barrier", "definition": "The energy of the saddle less that of the adsorbed complex. The path itself starts 0.17 eV above the latter, and no barrier between those two was calculated.", "eV": {"r²SCAN+rVV10": 0.79, "HSE06-D3(BJ)": 0.99, "rev-vdW-DF2": 0.8, "RPBE": 1.28, "ωB97M-V on a cluster": 0.99}, "agreement": "The slab's 3 methods with dispersion span 0.20 eV, or 25% of r²SCAN+rVV10's value.", "zero_point_term_to_add_eV": {"r²SCAN+rVV10": -0.08}}, {"quantity": "saddle's energy from the gas", "definition": "The energy of the saddle less that of the reactants apart. It's negative where the saddle lies below the gas's level.", "eV": {"r²SCAN+rVV10": -0.58, "HSE06-D3(BJ)": -0.42, "rev-vdW-DF2": -0.45, "RPBE": 1.25, "ωB97M-V on a cluster": -0.39}, "agreement": "The slab's 3 methods with dispersion agree on the sign, and span 0.16 eV, or 28% of r²SCAN+rVV10's value. RPBE, without dispersion, has the opposite sign to r²SCAN+rVV10."}, {"quantity": "adsorption energy", "definition": "The energy of the adsorbed complex less that of the reactants apart. It's negative where the gas binds, before it reacts. Only places near the reacting sites were searched.", "eV": {"r²SCAN+rVV10": -1.37, "HSE06-D3(BJ)": -1.41, "rev-vdW-DF2": -1.25, "RPBE": -0.03, "ωB97M-V on a cluster": -1.38}, "agreement": "The slab's 3 methods with dispersion agree on the sign, and span 0.16 eV, or 12% of r²SCAN+rVV10's value."}, {"quantity": "reaction energy", "definition": "The energy of the products apart less that of the reactants apart. It's negative where the step releases energy. The surface after was relaxed from this path's end, and may not be in its lowest form.", "eV": {"r²SCAN+rVV10": -0.88, "HSE06-D3(BJ)": -0.99, "rev-vdW-DF2": -0.79, "RPBE": -0.13, "ωB97M-V on a cluster": -0.97}, "agreement": "The slab's 3 methods with dispersion agree on the sign, and span 0.20 eV, or 23% of r²SCAN+rVV10's value. RPBE, without dispersion, has the same sign as r²SCAN+rVV10."}, {"quantity": "reaction energy to the lowest product found", "definition": "The same equation's energy, to the lowest product of a separate search over sites and conformers, which a learned potential proposed and DFT relaxed. No path to that product was calculated. This case's series take this value. Its route or site, before it relaxed: at an OH bonded to one Si, whose proton is passed on by an OH bonded to one Si. In it O97 is bonded to H109 and Si73; O105 is bonded to Si81 and Ge113; H109 is bonded to O97; Ge113 is bonded to O140, O105, O116 and O132. It's the lower of the two in r²SCAN+rVV10, but in RPBE the product of the plain reaction energy lies lower.", "eV": {"r²SCAN+rVV10": -1.0, "HSE06-D3(BJ)": -1.1, "rev-vdW-DF2": -0.91, "RPBE": -0.02}, "agreement": "The slab's 3 methods with dispersion agree on the sign, and span 0.19 eV, or 19% of r²SCAN+rVV10's value."}], "rate_constants": {"about": "log₁₀ of rates in s⁻¹ over one saddle at one site, by harmonic transition-state theory. Each takes its method's energies, and r²SCAN+rVV10's quantum vibrations of the atoms that the zero-point terms cover, with those under 50 cm⁻¹ raised to that. The spread is that of the methods with dispersion. It isn't the whole error, since tunnelling, other paths, anharmonic motion and the other atoms' entropy are left out. None is given where a barrier is too low for the theory, or from a molecule that the method binds by under 3kT. They haven't been checked against measurements, and aren't rates of growth or etching.", "tables": [{"of": "From the adsorbed complex over the saddle. The molecule can desorb instead, so this doesn't rank gases by how readily they react.", "rates": [{"celsius": 100, "log10_per_second": {"r²SCAN+rVV10": 2.6, "HSE06-D3(BJ)": -0.1, "rev-vdW-DF2": 2.5, "RPBE": null, "ωB97M-V on a cluster": 0.0}, "spread_in_decades": 2.7}, {"celsius": 200, "log10_per_second": {"r²SCAN+rVV10": 4.6, "HSE06-D3(BJ)": 2.5, "rev-vdW-DF2": 4.5, "RPBE": null, "ωB97M-V on a cluster": 2.5}, "spread_in_decades": 2.1}, {"celsius": 300, "log10_per_second": {"r²SCAN+rVV10": 5.9, "HSE06-D3(BJ)": 4.1, "rev-vdW-DF2": 5.8, "RPBE": null, "ωB97M-V on a cluster": 4.2}, "spread_in_decades": 1.8}, {"celsius": 400, "log10_per_second": {"r²SCAN+rVV10": 6.8, "HSE06-D3(BJ)": 5.3, "rev-vdW-DF2": 6.8, "RPBE": null, "ωB97M-V on a cluster": 5.4}, "spread_in_decades": 1.5}]}]}, "notes": ["Where two minima follow each other on the path, the saddle between them wasn't located. They can differ in conformation or in bonding.", "HSE06-D3(BJ)'s exact exchange is on VASP's coarser grid (PRECFOCK = Fast). "], "states": {"about": "All of these are r²SCAN+rVV10's, unless a key names another method. An atom's number is its place in the cell, and a bonded neighbour is any atom within about 1.3 times the sum of the covalent radii, which at a saddle can be a mere contact. Energies count from the surface before the step, with any arriving gas far away. An imaginary wavenumber is from DFT's curvature along a direction that the optimiser's model gave, so its size is roughly a lower limit. Stiff vibrations are the harmonic ones above 1300 cm⁻¹, of the atoms around the reacting bonds alone. A slab's gap and edges are those of the whole thin slab at its k-points, surface states and underside included, so they aren't the material's own. Where a molecule has no bound empty level, its LUMO is a state of its box. The dipole is the whole cell's, and is positive where its positive end is on top. Bader's charges are from VASP's smooth valence density, in basins that critic2 found, and in tests lay up to 0.23 e from those of our DFT code (about 6% of Si's, and 10% of H's). ", "in_order": [{"state": "the surface before the step", "is": "a minimum", "lengths_Å": {"O105–H109": 0.96}, "stiff_vibrations_per_cm": [3773], "bonded_neighbours_Å": {"O105": "H109 0.96, Si81 1.63", "H109": "O105 0.96"}, "bader_charges_e": {"O105": -1.49, "H109": 0.69}, "gap_eV": {"r²SCAN+rVV10": 6.71, "HSE06-D3(BJ)": 7.75}, "band_edges_from_the_vacuum_eV": {"r²SCAN+rVV10": {"highest_filled": -8.31, "lowest_empty": -1.6}, "HSE06-D3(BJ)": {"highest_filled": -9.2, "lowest_empty": -1.45}}, "dipole_e_Å": -0.1}, {"state": "the arriving gas", "is": "a molecule of GeC₈H₂₀O₄", "lengths_Å": {"Ge113–O116": 1.76}, "stiff_vibrations_per_cm": [1379, 1497, 3015, 3060], "bonded_neighbours_Å": {"Ge113": "O132 1.76, O124 1.76, O140 1.76, O116 1.76", "O116": "C115 1.43, Ge113 1.76"}, "bader_charges_e": {"Ge113": 2.42, "O116": -1.18}, "homo_lumo_gap_eV": {"r²SCAN+rVV10": 6.22, "HSE06-D3(BJ)": 7.09}}, {"state": "the adsorbed complex", "is": "a minimum off the path, the lowest that was found with the gas whole, which may lie at another site", "energy_eV": -1.37, "lengths_Å": {"Ge113–O116": 1.76, "O124–H104": 1.67, "O116–H102": 1.8}, "stiff_vibrations_per_cm": [1391, 1507, 3025, 3076, 3797], "bonded_neighbours_Å": {"H102": "O98 0.98", "H104": "O100 0.99", "Ge113": "O132 1.75, O140 1.76, O116 1.76, O124 1.76", "O116": "C115 1.46, Ge113 1.76", "O124": "C123 1.45, Ge113 1.76"}, "bader_charges_e": {"H102": 0.68, "H104": 0.69, "Ge113": 2.44, "O116": -1.18, "O124": -1.19, "sum over the atoms from the gas": 0.08}, "gap_eV": {"r²SCAN+rVV10": 5.95, "HSE06-D3(BJ)": 7.1}, "dipole_e_Å": 0.77}, {"state": "the path's start", "is": "a minimum", "energy_eV": -1.2, "lengths_Å": {"H109–O116": 1.82, "Ge113–O105": 3.13, "O105–H109": 0.97, "Ge113–O116": 1.79}}, {"state": "the saddle", "is": "a saddle", "energy_eV": -0.58, "lengths_Å": {"H109–O116": 1.22, "Ge113–O105": 2.12, "O105–H109": 1.2, "Ge113–O116": 1.88}, "angles_deg": {"O105–H109–O116": 134, "Ge113–O116–H109": 84, "H109–O105–Ge113": 74, "O116–Ge113–O105": 67}, "imaginary_wavenumber_per_cm": 860, "stiff_vibrations_per_cm": [1303, 1396, 1476, 1834, 3037, 3092], "bonded_neighbours_Å": {"O105": "H109 1.20, Si81 1.62, Ge113 2.12", "H109": "O105 1.20, O116 1.22", "Ge113": "O132 1.76, O124 1.79, O140 1.80, O116 1.88, O105 2.12", "O116": "H109 1.22, C115 1.45, Ge113 1.88"}, "bader_charges_e": {"O105": -1.48, "H109": 0.66, "Ge113": 2.45, "O116": -1.19}, "gap_eV": {"r²SCAN+rVV10": 5.36, "HSE06-D3(BJ)": 6.51}, "dipole_e_Å": 0.34}, {"state": "intermediate 1", "is": "a minimum", "energy_eV": -1.53, "lengths_Å": {"H109–O116": 0.98, "Ge113–O105": 1.77, "O105–H109": 2.44, "Ge113–O116": 2.27}, "stiff_vibrations_per_cm": [1358, 1425, 1485, 3007, 3091, 3514], "bonded_neighbours_Å": {"O105": "Si81 1.61, Ge113 1.77", "H109": "O116 0.98", "Ge113": "O132 1.75, O105 1.77, O140 1.79, O124 1.81, O116 2.27", "O116": "H109 0.98, C115 1.44, Ge113 2.27"}, "bader_charges_e": {"O105": -1.46, "H109": 0.68, "Ge113": 2.49, "O116": -1.24}, "gap_eV": {"r²SCAN+rVV10": 5.48, "HSE06-D3(BJ)": 6.51}, "dipole_e_Å": 0.37}, {"state": "the path's end", "is": "no minimum, but the point to which the atoms were dragged", "energy_eV": -1.06, "lengths_Å": {"H109–O116": 0.96, "Ge113–O105": 1.76, "O105–H109": 4.15, "Ge113–O116": 3.96}}, {"state": "the surface after the step", "is": "a minimum", "lengths_Å": {"Ge113–O105": 1.75}, "bonded_neighbours_Å": {"O105": "Si81 1.62, Ge113 1.75", "Ge113": "O132 1.75, O105 1.75, O140 1.76, O124 1.76"}, "bader_charges_e": {"O105": -1.45, "Ge113": 2.45}, "gap_eV": {"r²SCAN+rVV10": 5.88, "HSE06-D3(BJ)": 6.96}, "band_edges_from_the_vacuum_eV": {"r²SCAN+rVV10": {"highest_filled": -7.06, "lowest_empty": -1.18}, "HSE06-D3(BJ)": {"highest_filled": -7.93, "lowest_empty": -0.97}}, "dipole_e_Å": 0.42}, {"state": "the leaving gas", "is": "a molecule of C₂H₆O", "lengths_Å": {"H109–O116": 0.96}, "stiff_vibrations_per_cm": [1428, 1511, 2965, 2997, 3808], "bonded_neighbours_Å": {"H109": "O116 0.96", "O116": "H109 0.96, C115 1.43"}, "bader_charges_e": {"H109": 0.61, "O116": -1.18}, "homo_lumo_gap_eV": {"r²SCAN+rVV10": 6.29, "HSE06-D3(BJ)": 6.94}}]}, "structures": {"about": "Positions in Å of the reacting groups and the atoms that hold them, with the vacuum along +z. The slab is periodic in its plane, so two bonded atoms may be printed a cell apart. The minima and saddles are r²SCAN+rVV10's.", "the path's start": "Si81 5.10 12.29 12.76; O105 5.06 11.62 14.23; H109 4.33 11.02 14.48; Ge113 3.19 12.18 16.68; C114 1.50 8.86 16.19; C115 2.89 9.42 16.38; O116 3.02 10.70 15.69; H117 0.75 9.54 16.59; H118 1.29 8.69 15.13; H119 1.42 7.90 16.70; H120 3.11 9.56 17.45; H121 3.65 8.77 15.95; C122 3.86 15.79 16.17; C123 4.08 14.51 15.40; O124 2.99 13.58 15.64; H125 4.64 16.51 15.92; H126 3.88 15.61 17.25; H127 2.89 16.23 15.91; H128 4.09 14.70 14.32; H129 5.03 14.03 15.67; C130 7.04 12.04 16.85; C131 5.80 11.30 17.28; O132 4.72 12.23 17.52; H133 7.31 12.81 17.58; H134 6.89 12.52 15.88; H135 7.88 11.35 16.76; H136 5.52 10.57 16.51; H137 5.97 10.76 18.22; C138 2.39 13.68 19.57; C139 1.43 13.31 18.46; O140 1.83 12.11 17.77; H141 2.49 12.85 20.28; H142 2.04 14.56 20.10; H143 3.39 13.90 19.17; H144 0.44 13.09 18.86; H145 1.33 14.13 17.74", "the saddle": "Si81 5.04 12.31 12.78; O105 4.83 11.66 14.26; H109 4.43 10.57 14.53; Ge113 3.46 11.93 15.85; C114 2.40 8.11 15.86; C115 3.52 9.05 16.21; O116 3.55 10.14 15.26; H117 1.43 8.63 15.87; H118 2.55 7.67 14.88; H119 2.35 7.29 16.59; H120 3.39 9.48 17.21; H121 4.48 8.55 16.16; C122 3.90 15.80 16.05; C123 4.20 14.56 15.23; O124 3.12 13.62 15.37; H125 4.69 16.54 15.89; H126 3.86 15.56 17.11; H127 2.95 16.24 15.75; H128 4.30 14.82 14.17; H129 5.14 14.10 15.56; C130 7.01 12.28 16.70; C131 5.89 11.36 17.13; O132 4.63 12.04 17.16; H133 7.04 13.17 17.34; H134 6.90 12.58 15.66; H135 7.97 11.76 16.80; H136 5.85 10.49 16.47; H137 6.05 10.99 18.15; C138 1.65 13.00 18.43; C139 1.01 12.53 17.14; O140 1.81 11.55 16.46; H141 1.85 12.15 19.09; H142 0.98 13.69 18.95; H143 2.59 13.51 18.24; H144 0.06 12.03 17.34; H145 0.81 13.38 16.48", "the surface after the step": "Si81 5.07 12.33 12.75; O105 4.85 11.65 14.21; Ge113 4.18 12.33 15.68; C122 4.00 16.30 15.94; C123 4.50 15.03 15.29; O124 3.54 13.96 15.54; H125 4.69 17.12 15.71; H126 3.95 16.18 17.03; H127 3.01 16.56 15.57; H128 4.59 15.16 14.21; H129 5.48 14.75 15.69; C130 7.70 12.09 15.99; C131 6.56 11.40 16.71; O132 5.44 12.29 16.90; H133 8.02 12.98 16.54; H134 7.41 12.38 14.98; H135 8.56 11.41 15.91; H136 6.25 10.50 16.16; H137 6.86 11.09 17.72; C138 2.34 12.12 18.29; C139 1.77 11.77 16.94; O140 2.79 11.30 16.01; H141 2.87 11.27 18.72; H142 1.53 12.40 18.97; H143 3.03 12.97 18.23; H144 1.06 10.94 17.01; H145 1.25 12.62 16.49"}, "run_times": ["search for the step's paths with the learned potential PET-MAD and D3(BJ) (145 atoms): 6,358 s on 16 vCPUs (AMD EPYC).", "first guesses at the step's saddles with the learned potential PET-MAD and D3(BJ) (145 atoms): 567 s on 16 vCPUs (AMD EPYC).", "searches for saddles and their ends with a learned potential, and not DFT, 3 runs (145 atoms): 53 to 326 s each on one shared H100.", "relaxations with a learned potential, and not DFT, 2 runs (136 to 145 atoms): 38 to 94 s each on one shared H100.", "checks of the proposed structures with the learned potential PET-MAD and D3(BJ), 2 runs (145 atoms): 76 to 454 s each on 8 vCPUs (AMD EPYC).", "search for the lowest product with the learned potential PET-MAD and D3(BJ) (145 atoms): 729 s on 16 vCPUs (Intel Xeon).", "single points of a molecule or a capped cluster in HSE06-D3(BJ), ωB97M-V, r²SCAN+rVV10, in a triple-zeta basis, in PySCF, 2 runs (6 to 9 atoms): 22 to 25 s each on 8 vCPUs (AMD EPYC).", "single points of a molecule or a capped cluster in HSE06-D3(BJ), ωB97M-V, r²SCAN+rVV10, in a triple-zeta basis, in PySCF, 5 runs (30 to 39 atoms): 207 to 412 s each on 16 vCPUs (AMD EPYC)."]}